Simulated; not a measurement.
{"title": "Co-reactant's ligand exchange, on α-cristobalite SiO₂(101) with 4.9 single silanols per nm²: first Mn(EtCp)₂ binds at O–H and loses EtCp as EtCpH; and in this step H₂ replaces the grafted group's EtCp with H, releasing EtCpH", "sort": "co-reactant's ligand exchange", "process": "Steps of this sort occur in a co-reactant's half-cycle of atomic layer deposition. These molecules and this surface are one of many combinations that were calculated for comparison, and need not be a working process.", "equation": "O–Mn(EtCp)* + H₂ → O–MnH* + EtCpH", "notation": "A star marks what is bound to the surface. The atoms before a grafted atom count the surface's hydrogens that its ligands have taken, and it may be bonded to more. EtCp is ethylcyclopentadienyl.", "surface": "α-cristobalite SiO₂(101) with 4.9 single silanols per nm², carrying the product of O–H* + Mn(EtCp)₂ → O–Mn(EtCp)* + EtCpH. Its Mn atom is bonded to one O and one OH of the face's own", "molecules": ["Mn(EtCp)₂, bis(ethylcyclopentadienyl)manganese", "H₂, hydrogen", "EtCpH, 1-ethylcyclopentadiene"], "series": [{"series": "on α-cristobalite SiO₂(101) with 4.9 single silanols per nm²: first MnL₂ binds at O–H and loses L as HL; and in this step H₂ replaces the grafted group's L with H, releasing HL", "what_changes": "the ligand L", "here": "EtCp"}, {"series": "on α-cristobalite SiO₂(101) with 4.9 single silanols per nm²: first Mn(EtCp)₂ binds at O–H and loses EtCp as EtCpH; and in this step HY replaces the grafted group's EtCp with Y, releasing EtCpH", "what_changes": "the molecule HY", "here": "H₂"}], "method": {"slab": "The slab was cut from the bulk crystal, with two sheets of tetrahedra. Its lowest layers are held at the bulk's places, and their cut bonds are capped with H. Its top was annealed with the learned potential PET-MAD-S 1.6, and r²SCAN+rVV10 then chose among several forms. The cell has r²SCAN+rVV10's own lattice constants. For this record DFT relaxed all but the 40 held atoms of the slab's 128 (MnSi₃₂C₇H₂₄O₆₄), in a periodic cell of 12.86 by 12.86 Å at 99° (1.63 nm²) that is 25 Å high.", "dft": "Plane-wave PAW DFT in our DFT code, with a cutoff of 540 eV (around which the plane waves fade out), the Γ point alone, Gaussian smearing of 0.01 eV and a dipole correction. Each gas is one molecule in a box, at the same cutoff. Structures were converged on r²SCAN+rVV10's own forces, to 0.03 eV/Å unless a doubt says otherwise, by our optimiser, in which a learned potential only chooses the next point. Each energy is then a single point with a search for lower electronic states, magnetic ones included. The values in HSE06-D3(BJ), rev-vdW-DF2, RPBE and ωB97M-V are such single points on r²SCAN+rVV10's structures, and not those methods' own minima or saddles. RPBE has no dispersion term, so can put a state that dispersion binds, as it does a large adsorbed molecule, far too high.", "search": "Paths were searched with the potential PET-MAD (PET-MAD-S 1.6, learned from r²SCAN without spin), with D3(BJ) added. From 2 choices of reacting atoms it relaxed 196 poses with the bonds half made, tried to climb from 8 of them to saddles, and drove the bonds from 20 other starts, and found 15 paths, repeats included. A second learned potential made 125 further searches for saddles and relaxed 200 poses of the adsorbed gas. The path that is given began as the second potential's proposal. 5 of the lowest paths were then tried in DFT. The record gives one that runs downhill from the gas if there is one, and otherwise the lowest, preferring those without side reactions. Each saddle has a negative curvature in DFT, and was followed down on both sides. A lower path, or another reaction altogether, may exist. Any barrier between the gas and the path's start wasn't searched for in DFT.", "zero_point_terms": "They are harmonic, from the vibrations of 20 atoms at and around the reacting bonds, with all the others held. Each is for r²SCAN+rVV10's own states, and needn't suit a method whose value is between others.", "warnings": "The optimiser's points go through the program's interface for dynamics, which can warn of a trajectory's energy whenever the search jumps to an unrelated structure. A real change of electronic state at a given structure shows against its single point, and is then listed as a doubt."}, "known_errors": ["This sort of step missed our check against measurements. Against 4 measured apparent activation energies, of silanes with silica's OH and of water with Al–CH₃, with zero-point terms added, r²SCAN+rVV10 was off by 0.27 eV on average (31% of their mean size), and too low in 2. On the same structures the error was 0.26 eV (30%) in HSE06-D3(BJ), 0.28 eV (33%) in rev-vdW-DF2, 0.48 eV (56%) in RPBE. Of 5 differences over 0.3 eV between those cases, r²SCAN+rVV10 had the right sign in 3, and was off by 0.45 eV (55%) on average. One reference was measured in supercritical CO₂, and one is our slope through two measured rates. No barrier of a metal precursor, or on a nitride, was checked. As a rough test of energies, one molecule's ligand exchanges in r²SCAN+rVV10 released this share of a whole cycle's measured heat, which includes the film's condensation: 72% for Al₂O₃.", "In 97 random steps of this kind, searched with one potential, a second search with twice the tries found a path more than 0.1 eV lower, or one with no barrier, in 16, where barriers averaged 0.9 eV. Three slower ones hadn't ended, and neither search can find a mechanism that wasn't among its routes.", "On our structures, mostly of non-metals, VASP's single points repeated 133 of r²SCAN+rVV10's barriers to 0.008 eV on average (1% of their mean size), and 159 reaction energies to 0.012 eV (1%). A finer k-mesh moved such values by under 0.01 eV on average (under 1%), and by 0.17 eV at most.", "Energies are electronic ones, extrapolated to no smearing, with no zero-point, thermal or entropy terms and no spin–orbit coupling. They hold for this slab and coverage, and the slab's size wasn't varied for this case."], "reacting_bonds": {"site_and_mechanism": "at the grafted Mn, with the molecule's hydrogen going straight to the EtCp", "bonds_to_form": ["H130–C113", "Mn112–H129"], "bonds_to_break": ["H129–H130"], "bonds_free_to_break_or_stay": ["Mn112–C113", "Mn112–C114", "Mn112–C117", "Mn112–C118", "Mn112–C119"]}, "outcome": "One saddle was found on the path. The path's largest rise is from the path's start to the products apart.", "values": [{"quantity": "barrier", "definition": "The energy of the saddle less that of the path's start.", "eV": {"r²SCAN+rVV10": 1.05, "HSE06-D3(BJ)": 1.05, "rev-vdW-DF2": 1.04, "RPBE": 1.01, "ωB97M-V": 1.26}, "agreement": "The slab's 4 methods with dispersion span 0.22 eV, or 21% of r²SCAN+rVV10's value.", "zero_point_term_to_add_eV": {"r²SCAN+rVV10": -0.02}}, {"quantity": "saddle's energy from the gas", "definition": "The energy of the saddle less that of the reactants apart. It's negative where the saddle lies below the gas's level.", "eV": {"r²SCAN+rVV10": 0.98, "HSE06-D3(BJ)": 0.99, "rev-vdW-DF2": 1.0, "RPBE": 1.14, "ωB97M-V": 1.17}, "agreement": "The slab's 4 methods with dispersion agree on the sign, and span 0.19 eV, or 19% of r²SCAN+rVV10's value. RPBE, without dispersion, has the same sign as r²SCAN+rVV10.", "zero_point_term_to_add_eV": {"r²SCAN+rVV10": 0.05}}, {"quantity": "reverse barrier", "definition": "The energy of the saddle less that of the path's end.", "eV": {"r²SCAN+rVV10": 0.59, "HSE06-D3(BJ)": 0.63, "rev-vdW-DF2": 0.59, "RPBE": 0.62, "ωB97M-V": 0.82}, "agreement": "The slab's 4 methods with dispersion span 0.23 eV, or 39% of r²SCAN+rVV10's value.", "zero_point_term_to_add_eV": {"r²SCAN+rVV10": -0.12}}, {"quantity": "largest rise", "definition": "Each method's own largest rise from one state to a later one, between the reactants and the products, among the states that it calculated. In r²SCAN+rVV10 it's from the path's start to the products apart.", "eV": {"r²SCAN+rVV10": 1.36, "HSE06-D3(BJ)": 1.3, "rev-vdW-DF2": 1.26, "RPBE": 1.14, "ωB97M-V": 1.35}, "agreement": "The slab's 4 methods with dispersion span 0.10 eV, or 7% of r²SCAN+rVV10's value.", "zero_point_term_to_add_eV": {"r²SCAN+rVV10": 0.08}}, {"quantity": "adsorption energy", "definition": "The energy of the path's start less that of the reactants apart. It's negative where the gas binds, before it reacts. Only places near the reacting sites were searched.", "eV": {"r²SCAN+rVV10": -0.07, "HSE06-D3(BJ)": -0.07, "rev-vdW-DF2": -0.04, "RPBE": 0.12, "ωB97M-V": -0.08}, "agreement": "The slab's 4 methods with dispersion agree on the sign, and span 0.04 eV. RPBE, without dispersion, has the opposite sign to r²SCAN+rVV10.", "zero_point_term_to_add_eV": {"r²SCAN+rVV10": 0.07}}, {"quantity": "reaction energy", "definition": "The energy of the products apart less that of the reactants apart. It's negative where the step releases energy. The surface after was relaxed from this path's end, and may not be in its lowest form.", "eV": {"r²SCAN+rVV10": 1.29, "HSE06-D3(BJ)": 1.23, "rev-vdW-DF2": 1.22, "RPBE": 0.61, "ωB97M-V": 1.26}, "agreement": "The slab's 4 methods with dispersion agree on the sign, and span 0.07 eV, or 5% of r²SCAN+rVV10's value. RPBE, without dispersion, has the same sign as r²SCAN+rVV10.", "zero_point_term_to_add_eV": {"r²SCAN+rVV10": 0.15}}, {"quantity": "reaction energy before anything leaves", "definition": "The energy of the path's end less that of the reactants apart.", "eV": {"r²SCAN+rVV10": 0.39, "HSE06-D3(BJ)": 0.36, "rev-vdW-DF2": 0.41, "RPBE": 0.51, "ωB97M-V": 0.35}, "agreement": "The slab's 4 methods with dispersion agree on the sign, and span 0.06 eV, or 15% of r²SCAN+rVV10's value. RPBE, without dispersion, has the same sign as r²SCAN+rVV10.", "zero_point_term_to_add_eV": {"r²SCAN+rVV10": 0.18}}, {"quantity": "desorption energy of what leaves", "definition": "The energy of the products apart less that of the path's end. It includes the surface's relaxation afterwards, and no barrier to it was searched for.", "eV": {"r²SCAN+rVV10": 0.89, "HSE06-D3(BJ)": 0.87, "rev-vdW-DF2": 0.81, "RPBE": 0.1, "ωB97M-V": 0.92}, "agreement": "The slab's 4 methods with dispersion agree on the sign, and span 0.11 eV, or 12% of r²SCAN+rVV10's value. RPBE, without dispersion, has the same sign as r²SCAN+rVV10.", "zero_point_term_to_add_eV": {"r²SCAN+rVV10": -0.03}}], "rate_constants": {"about": "log₁₀ of rates in s⁻¹ over one saddle at one site, by harmonic transition-state theory. Each takes its method's energies, and r²SCAN+rVV10's quantum vibrations of the atoms that the zero-point terms cover, with those under 50 cm⁻¹ raised to that. The spread is that of the methods with dispersion. It isn't the whole error, since tunnelling, other paths, anharmonic motion and the other atoms' entropy are left out. None is given where a barrier is too low for the theory, or from a molecule that the method binds by under 3kT. They haven't been checked against measurements, and aren't rates of growth or etching.", "tables": [{"of": "From the gas over the saddle. It's for a free site and an ideal gas at 1 Torr, and holds while adsorbed molecules mostly desorb again. None is given where they would mostly fill the site. The products lie above this saddle, so the whole step can be far slower.", "rates": [{"celsius": 100, "log10_per_second": {"r²SCAN+rVV10": -9.3, "HSE06-D3(BJ)": -9.5, "rev-vdW-DF2": -9.6, "RPBE": -11.4, "ωB97M-V": -11.9}, "spread_in_decades": 2.6}, {"celsius": 200, "log10_per_second": {"r²SCAN+rVV10": -6.5, "HSE06-D3(BJ)": -6.6, "rev-vdW-DF2": -6.8, "RPBE": -8.2, "ωB97M-V": -8.6}, "spread_in_decades": 2.1}, {"celsius": 300, "log10_per_second": {"r²SCAN+rVV10": -4.7, "HSE06-D3(BJ)": -4.8, "rev-vdW-DF2": -4.9, "RPBE": -6.1, "ωB97M-V": -6.4}, "spread_in_decades": 1.7}, {"celsius": 400, "log10_per_second": {"r²SCAN+rVV10": -3.5, "HSE06-D3(BJ)": -3.5, "rev-vdW-DF2": -3.6, "RPBE": -4.6, "ωB97M-V": -4.9}, "spread_in_decades": 1.4}]}, {"of": "Backwards from the path's end over the saddle. The molecule can desorb instead, so this doesn't rank gases by how readily they react.", "rates": [{"celsius": 100, "log10_per_second": {"r²SCAN+rVV10": 6.4, "HSE06-D3(BJ)": 5.8, "rev-vdW-DF2": 6.4, "RPBE": null, "ωB97M-V": 3.2}, "spread_in_decades": 3.2}, {"celsius": 200, "log10_per_second": {"r²SCAN+rVV10": 7.7, "HSE06-D3(BJ)": 7.3, "rev-vdW-DF2": 7.8, "RPBE": null, "ωB97M-V": 5.2}, "spread_in_decades": 2.6}, {"celsius": 300, "log10_per_second": {"r²SCAN+rVV10": 8.6, "HSE06-D3(BJ)": 8.3, "rev-vdW-DF2": 8.6, "RPBE": null, "ωB97M-V": 6.5}, "spread_in_decades": 2.1}, {"celsius": 400, "log10_per_second": {"r²SCAN+rVV10": 9.2, "HSE06-D3(BJ)": 8.9, "rev-vdW-DF2": 9.3, "RPBE": null, "ωB97M-V": 7.5}, "spread_in_decades": 1.8}]}]}, "notes": ["A separate search over sites and conformers found no product of this equation alone that lies more than 0.05 eV below this path's."], "states": {"about": "All of these are r²SCAN+rVV10's, unless a key names another method. An atom's number is its place in the cell, and a bonded neighbour is any atom within about 1.3 times the sum of the covalent radii, which at a saddle can be a mere contact. Energies count from the surface before the step, with any arriving gas far away. An imaginary wavenumber is from DFT's curvature along a direction that the optimiser's model gave, so its size is a lower limit. Stiff vibrations are the harmonic ones above 1300 cm⁻¹, of the atoms around the reacting bonds alone. Atoms' moments are Hirshfeld's. A slab's gap and edges are those of the whole thin slab at its k-points, surface states and underside included, so they aren't the material's own. Where a molecule has no bound empty level, its LUMO is a state of its box. The dipole is the whole cell's, and is positive where its positive end is on top.", "in_order": [{"state": "the surface before the step", "is": "a minimum", "lengths_Å": {"Mn112–C113": 2.4, "Mn112–C114": 2.42, "Mn112–C117": 2.33, "Mn112–C118": 2.29, "Mn112–C119": 2.32}, "bonded_neighbours_Å": {"Mn112": "O98 1.93, C118 2.29, C119 2.32, C117 2.33, C113 2.40, C114 2.42", "C113": "H120 1.08, C114 1.42, C119 1.42, Mn112 2.40", "C114": "C113 1.42, C117 1.42, C115 1.50, Mn112 2.42", "C117": "H126 1.08, C118 1.42, C114 1.42, Mn112 2.33", "C118": "H127 1.08, C119 1.42, C117 1.42, Mn112 2.29", "C119": "H128 1.08, C118 1.42, C113 1.42, Mn112 2.32"}, "bader_charges_e": {"Mn112": 1.37, "C113": -0.15, "C114": -0.11, "C117": -0.18, "C118": -0.18, "C119": -0.18}, "moments_muB": {"cell": 5.0, "Mn112": 4.51}, "gap_eV": {"r²SCAN+rVV10": 2.3, "HSE06-D3(BJ)": 3.66}, "band_edges_from_the_vacuum_eV": {"r²SCAN+rVV10": {"highest_filled": -4.6, "lowest_empty": -2.29}, "HSE06-D3(BJ)": {"highest_filled": -5.31, "lowest_empty": -1.65}}, "dipole_e_Å": 0.0}, {"state": "the arriving gas", "is": "a molecule of H₂", "lengths_Å": {"H129–H130": 0.74}, "stiff_vibrations_per_cm": [4432], "bonded_neighbours_Å": {"H129": "H130 0.74", "H130": "H129 0.74"}, "bader_charges_e": {"H129": 0.0, "H130": 0.0}, "homo_lumo_gap_eV": {"r²SCAN+rVV10": 10.91, "HSE06-D3(BJ)": 11.49}}, {"state": "the path's start", "is": "a minimum", "energy_eV": -0.07, "lengths_Å": {"H130–C113": 3.5, "Mn112–H129": 2.94, "H129–H130": 0.75, "Mn112–C113": 2.33, "Mn112–C114": 2.42, "Mn112–C117": 2.39, "Mn112–C118": 2.32, "Mn112–C119": 2.29}, "bonded_neighbours_Å": {"Mn112": "O98 1.94, O104 2.32, C119 2.29, C118 2.32, C113 2.33, C117 2.39, C114 2.42", "C113": "H120 1.08, C114 1.42, C119 1.42, Mn112 2.33", "C114": "C117 1.42, C113 1.42, C115 1.50, Mn112 2.42", "C117": "H126 1.08, C114 1.42, C118 1.42, Mn112 2.39", "C118": "H127 1.08, C119 1.42, C117 1.42, Mn112 2.32", "C119": "H128 1.08, C118 1.42, C113 1.42, Mn112 2.29", "H129": "H130 0.75", "H130": "H129 0.75"}, "bader_charges_e": {"Mn112": 1.38, "C113": -0.18, "C114": -0.1, "C117": -0.16, "C118": -0.17, "C119": -0.18, "H129": 0.02, "H130": -0.03, "sum over the atoms from the gas": 0.0}, "moments_muB": {"cell": 5.0, "Mn112": 4.49}, "gap_eV": {"r²SCAN+rVV10": 2.31, "HSE06-D3(BJ)": 3.72}, "dipole_e_Å": -0.01}, {"state": "the saddle", "is": "a saddle", "energy_eV": 0.98, "lengths_Å": {"H130–C113": 1.32, "Mn112–H129": 1.76, "H129–H130": 1.17, "Mn112–C113": 3.06, "Mn112–C114": 2.72, "Mn112–C117": 2.34, "Mn112–C118": 2.63, "Mn112–C119": 3.12}, "angles_deg": {"H129–H130–C113": 165, "Mn112–C113–H130": 42, "H130–H129–Mn112": 99, "C113–Mn112–H129": 54, "C114–Mn112–H129": 76, "C117–Mn112–H129": 102, "C118–Mn112–H129": 91, "C119–Mn112–H129": 65}, "imaginary_wavenumber_per_cm": 926, "bonded_neighbours_Å": {"Mn112": "H129 1.76, O98 1.95, O104 2.25, C117 2.34", "C113": "H120 1.08, H130 1.32, C119 1.45, C114 1.46", "C114": "C117 1.39, C113 1.46, C115 1.49", "C117": "H126 1.08, C114 1.39, C118 1.45, Mn112 2.34", "C118": "H127 1.08, C119 1.37, C117 1.45", "C119": "H128 1.08, C118 1.37, C113 1.45", "H129": "Mn112 1.76", "H130": "C113 1.32"}, "bader_charges_e": {"Mn112": 1.33, "C113": -0.15, "C114": -0.05, "C117": -0.2, "C118": -0.13, "C119": -0.04, "H129": -0.43, "H130": 0.21}, "moments_muB": {"cell": 5.0, "Mn112": 4.54}, "gap_eV": {"r²SCAN+rVV10": 3.36, "HSE06-D3(BJ)": 4.5}, "dipole_e_Å": 0.11}, {"state": "the path's end", "is": "a minimum", "energy_eV": 0.39, "lengths_Å": {"H130–C113": 1.1, "Mn112–H129": 1.7, "H129–H130": 2.81, "Mn112–C113": 3.16, "Mn112–C114": 2.64, "Mn112–C117": 2.47, "Mn112–C118": 2.87, "Mn112–C119": 3.23}, "bonded_neighbours_Å": {"Mn112": "H129 1.70, O98 1.92, O104 2.25, C117 2.47", "C113": "H130 1.10, H120 1.10, C119 1.49, C114 1.51", "C114": "C117 1.37, C115 1.49, C113 1.51", "C117": "H126 1.08, C114 1.37, C118 1.47, Mn112 2.47", "C118": "H127 1.08, C119 1.35, C117 1.47", "C119": "H128 1.08, C118 1.35, C113 1.49", "H129": "Mn112 1.70", "H130": "C113 1.10"}, "bader_charges_e": {"Mn112": 1.33, "C113": 0.0, "C114": -0.08, "C117": -0.15, "C118": -0.06, "C119": -0.04, "H129": -0.55, "H130": 0.05}, "moments_muB": {"cell": 5.0, "Mn112": 4.57, "O98": 0.12}, "gap_eV": {"r²SCAN+rVV10": 2.51, "HSE06-D3(BJ)": 3.82}, "dipole_e_Å": 0.53}, {"state": "the surface after the step", "is": "a minimum", "lengths_Å": {"Mn112–H129": 1.68}, "stiff_vibrations_per_cm": [1622], "bonded_neighbours_Å": {"Mn112": "H129 1.68, O98 1.89, O104 2.25", "H129": "Mn112 1.68"}, "bader_charges_e": {"Mn112": 1.33, "H129": -0.53}, "moments_muB": {"cell": 5.0, "Mn112": 4.7, "O98": 0.11}, "gap_eV": {"r²SCAN+rVV10": 3.58, "HSE06-D3(BJ)": 5.11}, "band_edges_from_the_vacuum_eV": {"r²SCAN+rVV10": {"highest_filled": -6.0, "lowest_empty": -2.42}, "HSE06-D3(BJ)": {"highest_filled": -6.83, "lowest_empty": -1.71}}, "dipole_e_Å": -0.12}, {"state": "the leaving gas", "is": "a molecule of C₇H₁₀", "lengths_Å": {"H130–C113": 1.1}, "bonded_neighbours_Å": {"C113": "H120 1.10, H130 1.10, C119 1.50, C114 1.50", "C114": "C117 1.35, C115 1.49, C113 1.50", "C117": "H126 1.08, C114 1.35, C118 1.46", "C118": "H127 1.08, C119 1.35, C117 1.46", "C119": "H128 1.08, C118 1.35, C113 1.50", "H130": "C113 1.10"}, "bader_charges_e": {"C113": 0.01, "C114": -0.04, "C117": -0.05, "C118": -0.04, "C119": -0.05, "H130": 0.02}, "homo_lumo_gap_eV": {"r²SCAN+rVV10": 3.97, "HSE06-D3(BJ)": 4.78}}]}, "structures": {"about": "Positions in Å of the reacting groups and the atoms that hold them, with the vacuum along +z. The slab is periodic in its plane, so two bonded atoms may be printed a cell apart. The minima and saddles are r²SCAN+rVV10's.", "the path's start": "O98 1.37 11.56 13.72; O104 4.69 11.55 14.17; Mn112 2.62 11.12 15.13; C113 1.93 10.92 17.35; C114 1.27 9.85 16.69; C115 -0.22 9.70 16.56; C116 -0.66 8.70 15.50; C117 2.27 9.00 16.17; C118 3.54 9.51 16.53; C119 3.33 10.71 17.27; H120 1.44 11.75 17.85; H121 -0.63 9.40 17.53; H122 -0.66 10.68 16.34; H123 -0.29 7.69 15.72; H124 -0.29 8.98 14.51; H125 -1.75 8.65 15.44; H126 2.10 8.10 15.59; H127 4.50 9.05 16.31; H128 4.10 11.33 17.71; H129 3.05 14.01 15.47; H130 3.58 13.61 15.82", "the saddle": "O98 1.40 11.51 13.74; O104 4.70 11.63 14.20; Mn112 2.70 11.29 15.18; C113 2.21 10.26 18.02; C114 1.52 9.58 16.93; C115 0.04 9.57 16.75; C116 -0.45 8.76 15.56; C117 2.49 9.13 16.05; C118 3.80 9.38 16.63; C119 3.62 9.98 17.86; H120 1.74 10.46 18.97; H121 -0.42 9.19 17.68; H122 -0.32 10.60 16.66; H123 -0.14 7.71 15.64; H124 -0.06 9.16 14.62; H125 -1.54 8.79 15.50; H126 2.32 8.56 15.14; H127 4.73 9.07 16.19; H128 4.40 10.32 18.52; H129 2.44 12.28 16.62; H130 2.26 11.42 17.39", "the path's end": "O98 1.38 11.30 13.80; O104 4.70 11.49 14.13; Mn112 2.69 11.91 15.06; C113 2.13 11.12 18.06; C114 1.69 10.29 16.89; C115 0.26 10.05 16.54; C116 0.02 8.84 15.65; C117 2.81 9.78 16.30; C118 4.00 10.26 17.01; C119 3.62 11.06 18.03; H120 1.73 10.68 18.99; H121 -0.31 9.95 17.48; H122 -0.15 10.94 16.05; H123 0.37 7.92 16.12; H124 0.54 8.95 14.70; H125 -1.04 8.72 15.43; H126 2.83 9.08 15.47; H127 5.02 10.01 16.75; H128 4.26 11.57 18.73; H129 2.57 13.48 15.70; H130 1.74 12.15 18.03"}, "run_times": ["search for the lowest product with the learned potential PET-MAD and D3(BJ), 2 runs (130 to 145 atoms): 347 to 734 s each on 16 vCPUs (AMD EPYC, Intel Xeon).", "first guesses at the step's saddles with the learned potential PET-MAD and D3(BJ), 2 runs (130 to 145 atoms): 489 to 543 s each on 16 vCPUs (AMD EPYC, Intel Xeon).", "relaxations with a learned potential, and not DFT, 3 runs (113 to 130 atoms): 21 to 38 s each on one shared H100.", "checks of the proposed structures with the learned potential PET-MAD and D3(BJ), 3 runs (130 to 145 atoms): 92 to 637 s each on 8 vCPUs (AMD EPYC).", "r²SCAN+rVV10 relaxation in our DFT code, with the learned potential PET-MAD choosing the steps, 21 runs (112 to 130 atoms): 32 to 1,315 s each on 16 vCPUs (AMD EPYC, Intel Xeon).", "r²SCAN+rVV10 single point in our DFT code, with a search for lower electronic states, 24 runs (112 to 130 atoms): 43 to 373 s each on 16 vCPUs (AMD EPYC, AMD EPYC 9755, Intel Xeon, Intel Xeon 6975P-C, Intel Xeon Platinum 8375C).", "r²SCAN+rVV10 relaxation of a molecule in our DFT code, with the learned potential PET-MAD choosing the steps (33 atoms): 905 s on 16 vCPUs (Intel Xeon).", "r²SCAN+rVV10 single point of a molecule in our DFT code, with a search for lower electronic states (33 atoms): 96 s on 16 vCPUs (AMD EPYC 9R45).", "search for the step's paths with the learned potential PET-MAD and D3(BJ) (130 atoms): 3,804 s on 16 vCPUs (Intel Xeon).", "searches for saddles and their ends with a learned potential, and not DFT, 3 runs (130 atoms): 23 to 199 s each on one shared H100.", "turning groups about their bonds, with no energies: 3 s on 4 vCPUs (AMD EPYC).", "r²SCAN+rVV10 relaxation of a molecule in our DFT code, with the learned potential PET-MAD choosing the steps, 3 runs (2 to 17 atoms): 12 to 127 s each on 8 vCPUs (AMD EPYC, Intel Xeon).", "r²SCAN+rVV10 single point of a molecule in our DFT code, with a search for lower electronic states, 3 runs (2 to 17 atoms): 14 to 191 s each on 8 vCPUs (AMD EPYC, AMD EPYC 9755, Intel Xeon).", "r²SCAN+rVV10 search for saddles and their ends in our DFT code, with the learned potential PET-MAD choosing the steps (130 atoms): 22,160 s on 16 vCPUs (Intel Xeon).", "rev-vdW-DF2 single point of a molecule in our DFT code, with a search for lower electronic states, 2 runs (2 to 17 atoms): 13 to 38 s each on 8 vCPUs (AMD EPYC, AMD EPYC 9755).", "RPBE single point of a molecule in our DFT code, with a search for lower electronic states, 2 runs (2 to 17 atoms): 9 to 37 s each on 8 vCPUs (AMD EPYC, Intel Xeon).", "HSE06-D3(BJ) single point of a molecule in our DFT code, with a search for lower electronic states, 2 runs (2 to 17 atoms): 14 to 32 s each on 8 vCPUs (AMD EPYC).", "ωB97M-V single point of a molecule in our DFT code, with a search for lower electronic states, 2 runs (2 to 17 atoms): 34 to 292 s each on 8 vCPUs (AMD EPYC, Intel Xeon).", "rev-vdW-DF2 single point in our DFT code, with a search for lower electronic states (128 atoms): 194 s on 16 vCPUs (Intel Xeon).", "RPBE single point in our DFT code, with a search for lower electronic states (128 atoms): 96 s on 16 vCPUs (Intel Xeon).", "HSE06-D3(BJ) single point in our DFT code, with a search for lower electronic states (128 atoms): 17 s on one H100.", "ωB97M-V single point in our DFT code, with a search for lower electronic states (128 atoms): 49 s on one H100.", "rev-vdW-DF2 single points on 4 structures in our DFT code, with a search for lower electronic states (130 atoms): 379 s on 16 vCPUs (Intel Xeon).", "RPBE single points on 4 structures in our DFT code, with a search for lower electronic states (130 atoms): 260 s on 16 vCPUs (AMD EPYC).", "HSE06-D3(BJ) single points on 4 structures in our DFT code, with a search for lower electronic states (130 atoms): 68 s on one H100.", "ωB97M-V single points on 4 structures in our DFT code, with a search for lower electronic states (130 atoms): 164 s on one H100.", "r²SCAN+rVV10 force constants by finite differences in our DFT code, 5 runs (113 to 130 atoms): 373 to 3,922 s each on 16 vCPUs (AMD EPYC, Intel Xeon).", "r²SCAN+rVV10 force constants by finite differences in our DFT code, 2 runs (2 to 17 atoms): 28 to 1,067 s each on 8 vCPUs (AMD EPYC, Intel Xeon)."]}